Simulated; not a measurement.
{"series": "Ru(acac)3* → Ru(CH3C(O)CHC(CH2)O)(acac)2* + H* (acac is acetylacetonate, C5H7O2), on the clean faces of conductors", "what_changes": "the face", "about": "These values are gathered from the members' own records, and the series may have further members that aren't given here. A pair of members is compared in the methods that have both. The methods disagree on it if two put it in opposite orders, each by more than any stated margin, and it's otherwise too close to tell if one is within that margin. Signs are counted likewise. A percentage is null where the mean size is within the margin. Agreement between methods doesn't show that they're right.", "quantities": [{"quantity": "the reaction's energy, in eV", "methods_and_checks": ["Plane-wave PAW DFT. rev-vdW-DF2 made the structures and vibrations, from starts that learned potentials proposed, and r²SCAN+rVV10, optB88-vdW and RPBE are single points on those structures. optB88-vdW is close kin to rev-vdW-DF2, so their agreement shows little, and RPBE has no dispersion, so it binds large fragments too weakly. A star marks what is adsorbed. Each fragment is alone in its cell on a clean face, where a film that grows is crowded and rough. Energies are electronic, with no zero-point energy unless they say so. Against 9 binding energies of H, O and small molecules on Ru, Rh and Ir, derived from measurements, the mean absolute error was 0.33 eV (29% of the mean size) in rev-vdW-DF2, 0.49 (43%) in r²SCAN+rVV10, 0.33 (29%) in optB88-vdW and 0.29 (25%) in RPBE. In rev-vdW-DF2, all of them were too strong. RPBE's error is mostly that of NH₃ and two alkanes, which it binds too weakly or not at all. In rev-vdW-DF2, 7 differences between them of over 0.2 eV (0.61 on average) were 25% off, and 100% had the right sign. So rev-vdW-DF2 missed our pass mark (0.2 eV and 25%, with differences under 50% off and 85% right in sign). Trends between faces are barely tested. No measured case had a halogen, a precursor or a large ligand, or was on Mo or a compound. In all 26 whole reactions that were checked against tabulated enthalpies (of metal halides, carbonyls and RuO₄), all four methods put the way from the gaseous precursor to the film too far uphill, by a mean 1.6 to 1.9 eV a molecule (47% to 57% of the mean size). Their spread doesn't show this error, and how it's shared among the steps is unknown."], "members": [{"member": "Ru(0001)", "note": "Ru(acac)3* is taken as it lands from the gas, with no full bond from its Ru to the slab. A form with one may be much lower, and may be the one in which it lands on another face. ", "rev-vdW-DF2": -1.77, "r²SCAN+rVV10": -2.25, "optB88-vdW": -1.5, "RPBE": -0.39}, {"member": "Ru(10-11)", "rev-vdW-DF2": -0.68, "r²SCAN+rVV10": -0.75, "optB88-vdW": -0.67, "RPBE": -0.65}, {"member": "Ru(10-15)", "rev-vdW-DF2": -0.81, "r²SCAN+rVV10": -0.89, "optB88-vdW": -0.68, "RPBE": -0.18}, {"member": "RuAl(110)", "rev-vdW-DF2": -0.62, "r²SCAN+rVV10": -0.81, "optB88-vdW": -0.34, "RPBE": 0.42}], "agreement": {"margin": 0.05, "all methods but RPBE": {"on_each_member's_sign": {"agree": 4, "disagree": 0}, "on_each_pair's_order": {"agree": 4, "disagree": 1, "too_close_to_tell": 1}}, "all methods": {"on_each_member's_sign": {"agree": 3, "disagree": 1}, "on_each_pair's_order": {"agree": 3, "disagree": 3}}, "r²SCAN+rVV10 against rev-vdW-DF2": {"on_each_member's_sign": {"agree": 4, "disagree": 0}, "on_each_pair's_order": {"agree": 5, "disagree": 1}, "mean_difference": -0.205, "mean_absolute_difference_as_percent_of_the_mean_size": 21.1, "mean_absolute_difference_in_changes_between_members_as_percent_of_their_mean_size": 37.4}, "optB88-vdW against rev-vdW-DF2": {"on_each_member's_sign": {"agree": 4, "disagree": 0}, "on_each_pair's_order": {"agree": 5, "disagree": 0, "too_close_to_tell": 1}, "mean_difference": 0.172, "mean_absolute_difference_as_percent_of_the_mean_size": 17.8, "mean_absolute_difference_in_changes_between_members_as_percent_of_their_mean_size": 26.5}, "RPBE against rev-vdW-DF2": {"on_each_member's_sign": {"agree": 3, "disagree": 1}, "on_each_pair's_order": {"agree": 4, "disagree": 2}, "mean_difference": 0.77, "mean_absolute_difference_as_percent_of_the_mean_size": 79.4, "mean_absolute_difference_in_changes_between_members_as_percent_of_their_mean_size": 124.6}}}, {"quantity": "the barrier, as the rise from the reactants to the highest of them, the top and the products, in eV", "methods_and_checks": ["Plane-wave PAW DFT. rev-vdW-DF2 made the structures and vibrations, from starts that learned potentials proposed, and r²SCAN+rVV10, optB88-vdW and RPBE are single points on those structures. optB88-vdW is close kin to rev-vdW-DF2, so their agreement shows little, and RPBE has no dispersion, so it binds large fragments too weakly. A star marks what is adsorbed. Each fragment is alone in its cell on a clean face, where a film that grows is crowded and rough. Energies are electronic, with no zero-point energy unless they say so. Against 15 barriers of small molecules on Ru, Rh, Ir and NiAl, derived from measurements (three are those of functionals that match molecular beams, one of them RPBE), the mean absolute error was 0.41 eV (46% of the mean size) in rev-vdW-DF2, 0.50 (55%) in r²SCAN+rVV10, 0.35 (39%) in optB88-vdW and 0.16 (18%) in RPBE. On average rev-vdW-DF2 put the 7 from the gas 0.56 eV (77%) too low, the 5 splittings on the surface 0.29 eV (31%) too low and the 3 recombinations 0.28 eV (22%) too high. In rev-vdW-DF2, 29 differences between them of over 0.2 eV (0.87 on average) were 58% off, and 86% had the right sign. So rev-vdW-DF2 missed our pass mark (0.2 eV and 25%, with differences under 50% off and 85% right in sign). RPBE met it. Trends between faces are barely tested. No measured case had a halogen, a precursor or a large ligand, or was on Mo or a silicide. In all 26 whole reactions that were checked against tabulated enthalpies (of metal halides, carbonyls and RuO₄), all four methods put the way from the gaseous precursor to the film too far uphill, by a mean 1.6 to 1.9 eV a molecule (47% to 57% of the mean size). Their spread doesn't show this error, and how it's shared among the steps is unknown."], "members": [{"member": "Ru(0001)", "note": "Ru(acac)3* is taken as it lands from the gas, with no full bond from its Ru to the slab. A form with one may be much lower, and may be the one in which it lands on another face. ", "rev-vdW-DF2": 0.24, "r²SCAN+rVV10": 0.13, "optB88-vdW": 0.34, "RPBE": 0.28}, {"member": "Ru(10-11)", "rev-vdW-DF2": 0.08, "r²SCAN+rVV10": 0.09, "optB88-vdW": 0.11, "RPBE": 0.13}, {"member": "Ru(10-15)", "rev-vdW-DF2": 0.45, "r²SCAN+rVV10": 0.45, "optB88-vdW": 0.56, "RPBE": 0.73}, {"member": "RuAl(110)", "rev-vdW-DF2": 0.32, "r²SCAN+rVV10": 0.26, "optB88-vdW": 0.45, "RPBE": 0.62}], "agreement": {"margin": 0.05, "all methods but RPBE": {"on_each_member's_sign": {"agree": 4, "disagree": 0}, "on_each_pair's_order": {"agree": 5, "disagree": 0, "too_close_to_tell": 1}}, "all methods": {"on_each_member's_sign": {"agree": 4, "disagree": 0}, "on_each_pair's_order": {"agree": 5, "disagree": 0, "too_close_to_tell": 1}}, "r²SCAN+rVV10 against rev-vdW-DF2": {"on_each_member's_sign": {"agree": 4, "disagree": 0}, "on_each_pair's_order": {"agree": 5, "disagree": 0, "too_close_to_tell": 1}, "mean_difference": -0.04, "mean_absolute_difference_as_percent_of_the_mean_size": 16.5, "mean_absolute_difference_in_changes_between_members_as_percent_of_their_mean_size": 35.3}, "optB88-vdW against rev-vdW-DF2": {"on_each_member's_sign": {"agree": 4, "disagree": 0}, "on_each_pair's_order": {"agree": 6, "disagree": 0}, "mean_difference": 0.0925, "mean_absolute_difference_as_percent_of_the_mean_size": 33.9, "mean_absolute_difference_in_changes_between_members_as_percent_of_their_mean_size": 26.1}, "RPBE against rev-vdW-DF2": {"on_each_member's_sign": {"agree": 4, "disagree": 0}, "on_each_pair's_order": {"agree": 6, "disagree": 0}, "mean_difference": 0.168, "mean_absolute_difference_as_percent_of_the_mean_size": 61.5, "mean_absolute_difference_in_changes_between_members_as_percent_of_their_mean_size": 84.9}}}]}